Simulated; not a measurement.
{"formula": "Sc2Se3", "space_group": "Fddd", "property": "refractive index and optical absorption", "method": {"name": "r²SCAN by independent particles, moved to HSE06's gap, without excitons, local fields, phonons or spin–orbit coupling", "program": "dft", "known_error": "In our tests on 54 crystals with direct gaps over 1.2 eV, it missed the refractive index measured below the gap by 3% on average, while Abbe numbers were about a quarter too high, and absorption near the edge was often only half the measured."}, "notes": ["The onsets share the error of HSE06's gap. In our tests on 150 semiconductors to which it gave 1 to 4 eV, HSE06 missed the measured gap by 0.3 eV on average, and was up to about 1 eV too narrow in ionic ones."], "caution": "Some of these results are doubtful; see the notes after them.", "values": {"refractive_index_at_long_wavelengths": 2.83, "electronic_permittivity": 8.02, "refractive_index_at_589_nm": 3.32, "refractive_index_at_589_nm_by_polarisation": {"along a": 3.36, "along b": 3.3, "along c": 3.3}, "birefringence_at_long_wavelengths": 0.014, "birefringence_at_589_nm": 0.063, "abbe_number": null, "onset_of_direct_absorption_at_1_per_μm_eV": 2.31, "onset_above_band_gap_eV": 0.85, "onset_of_direct_absorption_at_10_per_μm_eV": 2.64, "direct_absorption_at_589_nm_per_μm": 0.054, "efficiency_of_an_ideal_solar_cell_0.5_μm_thick_by_direct_absorption_percent": 10.3}, "structure": {"origin_choice": 2, "cell": {"a": 7.724, "b": 10.882, "c": 23.079}, "sites": [["Sc", "16g", 0.125, 0.125, 0.042], ["Sc", "16g", 0.125, 0.125, 0.3762], ["Se", "16e", 0.3703, 0.125, 0.125], ["Se", "32h", 0.1199, 0.3722, 0.2066]], "relaxed_in": "r²SCAN", "starting_structure": "a calculated one from the Materials Project"}, "ground_state": {"method": "r²SCAN", "program": "dft", "energy_above_hull_meV_per_atom": 0, "magnetic_order": "none"}, "notes_on_the_results": {"notes": ["Every transition is moved up by 0.48 eV, which makes the least direct gap 1.47 eV, as in HSE06. That is also its band gap, to within 0.02 eV.", "The transition across r²SCAN's least direct gap, at Γ, is forbidden or nearly so: its Kane energy 2|p|²/m is under 0.01 eV. The first transition at that point whose mean Kane energy is 1 eV or more lies 0.92 eV higher.", "Direct absorption that is under 1 per μm, but can still matter in a thick piece, begins at the least direct gap of 1.47 eV.", "Some polarisation reaches 1 per μm at 2.17 eV, and at 2.46 eV all of them do, a spread of 0.29 eV. By axis, it is first reached at 2.17 eV along a, 2.46 eV along b and 2.39 eV along c.", "Up to 8 eV, the mean ε₂, smoothed, has a peak of 13 at 3.0 eV.", "Light of 589 nm lies above the direct gap, so the index there is the real part of a complex one, which we haven't tested and which can change fast with the wavelength. The mean index rises by 0.7164 from 656 to 486 nm, for an Abbe number of 3.2, which doesn't count, since the crystal absorbs at or near those wavelengths.", "Sunlight (AM1.5G) offers 30.5 mA/cm² above the band gap of 1.46 eV, of which a film 500 nm thick on a mirror, with no reflection at its front, absorbs 9.9. With only the radiative loss of a perfect absorber with that gap, a film's efficiency would be 10.3%.", "Spin–orbit coupling, which is left out, narrows the least direct gap by 0.16 eV, and may move the onsets by as much. The absorption at 589 nm could then be much stronger.", "The remaining notes are on the crystal's structure and ground state.", "At its size, the gap in r²SCAN is typically 20 to 40% too narrow, by our tests, and can be under half the real one."]}, "run_times": {"this_property": ["HSE06 single point (20 atoms, 32 k-points): 85 s on 32 vCPUs (AMD EPYC).", "r²SCAN single point with independent-particle optics, 2 runs (20 atoms, 96 k-points): 40 s (1 k-point for the optics, 70 empty bands) and 18 min (129 empty bands) on 16 vCPUs (Intel Xeon).", "Together these used 5.6 vCPU-hours."]}}